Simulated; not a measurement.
{"material": "amorphous SiO₂/largely crystalline HfO₂ with an oxide layer of 50% Ba and 50% Mg", "family": "dipole layers between amorphous silica and largely crystalline hafnia", "design": {"dopant": "Ba", "codopant": "Mg", "share": 50}, "added_cations_1e14_per_cm2": {"Ba": 3.63, "Mg": 3.63}, "method": "Learned potentials made this structure. NEP89 quenched the two films, and PET-MAD relaxed them, and then, with every mass set to 25 u, melted the middle of the stack at 5000 K, held it at 3200 K for 4.5 ps, cooled it to 1400 K in 9 ps and then to 100 K, and relaxed it. r²SCAN at 500 eV (PAW, Γ point, dipole correction) then relaxed it for up to 12 steps, towards 0.12 eV/Å. Atoms tagged 0 stayed where the potentials put them, and those tagged 2 moved as one body. The undoped stacks' and crystalline oxides' values were calculated beforehand in the DFT code, with the same PAW files. A threshold shift is the vacuum step of a blank, which is the same stack with a layer of HfO₂, less this stack's.", "check_against_measurements": "This method missed its check: for six elements, differences between mean shifts were 0.32 V off, where 0.25 was allowed and predicting no change gives 0.44. That supports a large change's direction, and not its size. The other quantities are unchecked. No measured shift was compared for Ba.", "limits": "There is no silicon channel, gate metal or fixed charge, and the layer was put at the interface by hand. The potentials have no explicit long-range electrostatics. PET-MAD's energies favour large dipoles more than r²SCAN's do, so it probably exaggerates differences between layers. The slab's free faces can set its gap. The melt's height is fixed by an assumed volume for each oxide, which the added thickness mostly repeats.", "note": "This is one small glass. Its step scatters from glass to glass by 0.6 to 1.2 V, depending on the layer, so only the mean of many is a prediction. A state's shares are as the DFT code divides it among the atoms, and another division would give other shares.", "zero_of_the_shifts": "The blank only adds HfO₂ to HfO₂, which should shift nothing, yet its vacuum step lies 0.26 ± 0.05 V from that of the stack with no layer, for an unknown cause. So the zero of these shifts is unsure by about that much, and those from the blank were mostly more negative than the measured ones.", "threshold_shift_of_all_cells_V": {"mean": -0.983, "standard_error": 0.074, "cells": 128, "mean_from_the_stack_with_no_layer": -0.718}, "r2SCAN": {"vacuum_step_hafnia_less_silica_eV": -0.917, "slab_gap_eV": 4.256, "highest_filled_state_shares": {"Si": 0.0, "O": 0.93, "Hf": 0.04, "Mg": 0.0, "Ba": 0.02}, "lowest_empty_state_shares": {"Si": 0.0, "O": 0.39, "Hf": 0.61, "Mg": 0.0, "Ba": 0.0}, "threshold_shift_V": -1.166, "largest_force_left_eV_per_angstrom": 0.106, "dopants": {"Ba": {"effective_coordination_number": 5.99, "oxygen_bond_angstrom": 2.738, "share_of_its_oxygens_on_Si": 0.81, "share_of_its_oxygens_on_Hf": 0.38}, "Mg": {"effective_coordination_number": 4.49, "oxygen_bond_angstrom": 2.035, "share_of_its_oxygens_on_Si": 0.5, "share_of_its_oxygens_on_Hf": 0.62}}, "Si_O_Si_bridges": 40, "oxygens_on_one_Si": 16, "O_O_bonds": 0}, "structure_from_the_learned_potentials": {"cell_angstrom": [10.5, 10.5, 29.0], "elements": "Si Si Si O O Si O Si O O O O O Si O Si O Si O O O Si O O Si O O O O O Si Si Si O Si Si O Si O O O O Si O Si O O O O O Si Si O O O Si Si O O O Si O O Si O O O O O O O O Hf O O O Hf O O O O O O O O O O O Hf Hf O O O O Hf O Hf Hf Hf Hf Hf O O O O Hf O Hf O Hf Hf O O O O Hf O O Hf O Hf Hf Hf O O Hf Hf O Hf Hf O O O O Hf O O O O O O O O O Mg Ba Mg O Mg O O O O O Ba Ba O Mg Ba O", "tags": "1000001001111010101000100000111111001100000110100011111111101111011010001222122122122221111112211121212112121222112111222112211122122121112212211111111111111111", "positions_angstrom": [[4.485, 6.175, 11.944], [4.351, 6.326, 8.871], [2.448, 8.462, 8.022], [2.838, 4.144, 6.182], [7.627, 9.33, 5.324], [5.653, 1.527, 7.771], [5.103, 0.802, 9.126], [7.677, 0.293, 6.019], [6.146, 0.677, 6.452], [2.118, 1.949, 12.713], [4.679, 2.928, 18.216], [3.964, 6.282, 10.426], [0.719, 6.494, 13.973], [7.079, 5.138, 6.124], [6.811, 4.671, 14.205], [1.261, 4.443, 6.432], [1.708, 3.406, 10.524], [0.442, 7.311, 6.373], [4.243, 9.622, 10.885], [1.574, 8.473, 6.639], [0.241, 3.421, 5.631], [9.214, 2.897, 5.947], [8.412, 5.73, 12.368], [8.537, 1.519, 5.288], [8.112, 7.9, 5.954], [5.745, 7.101, 8.713], [7.882, 7.853, 7.575], [10.353, 6.924, 7.823], [9.89, 4.552, 10.397], [1.518, 0.125, 14.615], [0.47, 7.214, 9.353], [7.14, 4.67, 12.655], [6.188, 1.055, 15.922], [1.44, 6.012, 9.859], [7.291, 6.694, 8.564], [4.309, 4.074, 6.86], [4.998, 7.656, 12.425], [8.368, 9.797, 16.525], [3.362, 9.729, 8.37], [4.557, 2.524, 7.173], [8.149, 4.062, 5.563], [8.451, 0.153, 7.436], [8.473, 1.536, 8.305], [4.241, 2.672, 11.539], [3.761, 0.065, 9.661], [7.405, 5.312, 7.716], [1.38, 8.521, 9.252], [3.285, 7.091, 7.936], [7.002, 2.208, 8.375], [9.685, 7.836, 5.52], [3.893, 8.876, 12.298], [9.044, 5.93, 10.907], [7.758, 6.26, 10.009], [2.42, 8.163, 12.317], [7.71, 3.269, 12.081], [2.151, 7.02, 13.543], [0.924, 1.457, 13.718], [8.924, 1.366, 9.831], [2.746, 7.818, 14.806], [4.376, 4.826, 8.295], [2.737, 2.313, 11.233], [5.731, 5.157, 11.959], [2.54, 10.136, 17.137], [0.928, 4.506, 9.66], [0.984, 4.418, 8.051], [2.612, 1.052, 10.186], [6.405, 1.765, 14.492], [9.368, 2.627, 7.545], [9.915, 7.262, 10.579], [7.318, 6.586, 5.39], [1.026, 5.926, 5.794], [5.529, 4.662, 5.935], [1.318, 9.931, 19.682], [3.851, 6.43, 21.89], [6.338, 1.183, 23.649], [3.851, 9.929, 21.891], [6.336, 2.821, 19.442], [6.38, 6.43, 21.692], [1.133, 6.426, 21.713], [5.235, 4.667, 20.044], [6.337, 4.681, 23.646], [3.539, 1.176, 23.71], [5.642, 8.133, 19.958], [8.778, 8.177, 23.712], [1.093, 4.676, 23.669], [6.338, 8.186, 23.642], [9.108, 2.923, 21.897], [0.787, 2.39, 15.054], [6.525, 10.147, 19.599], [3.458, 9.573, 15.343], [4.66, 8.409, 16.373], [10.479, 4.78, 20.007], [9.007, 5.3, 16.281], [6.38, 9.937, 21.688], [2.39, 6.427, 23.292], [5.001, 10.009, 18.336], [1.44, 6.472, 19.49], [9.325, 4.979, 18.202], [10.225, 1.174, 22.192], [0.914, 0.847, 16.511], [7.631, 9.928, 23.277], [0.152, 10.119, 18.073], [1.135, 9.928, 21.711], [10.464, 1.18, 20.121], [0.242, 6.548, 17.869], [2.39, 2.925, 23.292], [5.469, 6.411, 18.069], [10.222, 4.674, 22.195], [8.299, 6.78, 18.833], [7.631, 6.427, 23.279], [2.39, 9.927, 23.293], [9.107, 9.925, 21.895], [1.999, 2.183, 17.575], [7.65, 1.322, 19.777], [6.382, 2.926, 21.689], [1.108, 2.86, 19.447], [9.315, 0.616, 16.266], [10.01, 2.962, 18.109], [7.63, 2.924, 23.278], [3.538, 8.177, 23.709], [4.969, 4.679, 22.173], [4.231, 8.098, 18.29], [4.019, 4.874, 18.041], [1.135, 2.921, 21.71], [3.853, 2.928, 21.893], [6.644, 6.215, 19.662], [3.781, 1.152, 18.184], [5.143, 1.182, 20.057], [4.968, 8.181, 22.171], [4.97, 1.179, 22.172], [6.944, 10.051, 15.784], [1.094, 8.178, 23.669], [8.777, 4.674, 23.71], [4.268, 4.863, 16.169], [10.224, 8.177, 22.194], [7.553, 4.373, 19.006], [2.496, 1.095, 19.742], [8.031, 9.701, 18.185], [1.094, 1.178, 23.669], [8.78, 1.173, 23.711], [2.358, 4.493, 19.278], [9.108, 6.426, 21.9], [3.537, 4.678, 23.707], [0.069, 8.174, 20.064], [10.279, 6.73, 15.717], [8.693, 3.009, 15.059], [9.374, 2.482, 11.303], [6.831, 1.795, 17.231], [9.146, 1.116, 18.564], [10.058, 1.517, 12.881], [2.892, 6.584, 18.04], [3.241, 5.807, 12.977], [4.539, 0.899, 16.062], [2.653, 8.405, 19.633], [6.27, 1.129, 11.887], [6.501, 6.689, 15.647], [4.221, 9.944, 13.459], [9.54, 8.215, 18.336], [4.141, 3.326, 14.331], [9.06, 8.36, 16.228]]}, "structure_after_r2SCAN": {"cell_angstrom": [10.5, 10.5, 29.0], "elements": "Si Si Si O O Si O Si O O O O O Si O Si O Si O O O Si O O Si O O O O O Si Si Si O Si Si O Si O O O O Si O Si O O O O O Si Si O O O Si Si O O O Si O O Si O O O O O O O O Hf O O O Hf O O O O O O O O O O O Hf Hf O O O O Hf O Hf Hf Hf Hf Hf O O O O Hf O Hf O Hf Hf O O O O Hf O O Hf O Hf Hf Hf O O Hf Hf O Hf Hf O O O O Hf O O O O O O O O O Mg Ba Mg O Mg O O O O O Ba Ba O Mg Ba O", "tags": "1000001001111010101000100000111111001100000110100011111111101111011010001222122122122221111112211121212112121222112111222112211122122121112212211111111111111111", "positions_angstrom": [[4.608, 6.223, 11.916], [4.351, 6.326, 8.871], [2.448, 8.462, 8.022], [2.838, 4.144, 6.182], [7.627, 9.33, 5.324], [5.653, 1.527, 7.771], [5.133, 0.785, 9.099], [7.677, 0.293, 6.019], [6.146, 0.677, 6.452], [2.346, 2.065, 12.657], [5.038, 3.166, 18.046], [3.992, 6.293, 10.432], [0.86, 6.542, 13.824], [7.079, 5.138, 6.124], [6.917, 4.704, 14.147], [1.261, 4.443, 6.432], [1.808, 3.449, 10.471], [0.442, 7.311, 6.373], [4.353, 9.636, 10.825], [1.574, 8.473, 6.639], [0.241, 3.421, 5.631], [9.214, 2.897, 5.947], [8.496, 5.799, 12.366], [8.537, 1.519, 5.288], [8.112, 7.9, 5.954], [5.745, 7.101, 8.713], [7.882, 7.853, 7.575], [10.353, 6.924, 7.823], [9.962, 4.586, 10.392], [1.713, 0.293, 14.533], [0.483, 7.236, 9.344], [7.241, 4.708, 12.6], [6.456, 1.145, 15.728], [1.486, 6.053, 9.832], [7.291, 6.694, 8.564], [4.309, 4.074, 6.86], [5.176, 7.702, 12.348], [8.68, 9.981, 16.38], [3.362, 9.729, 8.37], [4.557, 2.524, 7.173], [8.149, 4.062, 5.563], [8.451, 0.153, 7.436], [8.473, 1.536, 8.305], [4.401, 2.752, 11.351], [3.795, 0.069, 9.642], [7.405, 5.312, 7.716], [1.375, 8.549, 9.239], [3.285, 7.091, 7.936], [7.002, 2.208, 8.375], [9.685, 7.836, 5.52], [4.067, 8.919, 12.25], [9.1, 5.961, 10.894], [7.816, 6.28, 9.991], [2.597, 8.223, 12.281], [7.827, 3.348, 11.973], [2.302, 7.108, 13.511], [1.127, 1.612, 13.633], [8.924, 1.376, 9.831], [2.768, 7.969, 14.801], [4.376, 4.826, 8.295], [2.884, 2.383, 11.149], [5.84, 5.196, 11.897], [2.822, 10.347, 17.052], [0.988, 4.544, 9.652], [0.984, 4.418, 8.051], [2.669, 1.072, 10.172], [6.662, 1.835, 14.293], [9.368, 2.627, 7.545], [9.959, 7.299, 10.585], [7.318, 6.586, 5.39], [1.026, 5.926, 5.794], [5.529, 4.662, 5.935], [1.716, 10.154, 19.495], [4.286, 6.668, 21.708], [6.773, 1.421, 23.468], [4.286, 10.167, 21.71], [6.698, 3.053, 19.274], [6.816, 6.668, 21.511], [1.568, 6.664, 21.532], [5.634, 4.902, 19.871], [6.772, 4.919, 23.465], [3.974, 1.414, 23.528], [6.032, 8.36, 19.787], [9.213, 8.415, 23.531], [1.528, 4.914, 23.488], [6.773, 8.424, 23.461], [9.543, 3.161, 21.716], [1.025, 2.591, 14.934], [6.884, 10.381, 19.416], [3.637, 9.695, 15.258], [4.909, 8.564, 16.194], [10.868, 5.01, 19.823], [9.274, 5.504, 16.133], [6.815, 10.174, 21.507], [2.825, 6.665, 23.111], [5.356, 10.213, 18.156], [1.808, 6.687, 19.319], [9.691, 5.189, 18.03], [10.66, 1.412, 22.011], [1.204, 1.089, 16.409], [8.066, 10.166, 23.096], [0.459, 10.34, 17.939], [1.57, 10.166, 21.53], [10.861, 1.413, 19.945], [0.615, 6.753, 17.678], [2.825, 3.163, 23.111], [5.851, 6.64, 17.877], [10.658, 4.912, 22.014], [8.711, 6.985, 18.711], [8.066, 6.665, 23.098], [2.825, 10.165, 23.112], [9.542, 10.163, 21.714], [2.38, 2.423, 17.392], [8.015, 1.554, 19.583], [6.818, 3.164, 21.508], [1.506, 3.085, 19.267], [9.596, 0.823, 16.144], [10.386, 3.165, 17.925], [8.066, 3.162, 23.097], [3.973, 8.415, 23.527], [5.404, 4.917, 21.992], [4.6, 8.311, 18.152], [4.387, 5.11, 17.871], [1.57, 3.159, 21.529], [4.288, 3.166, 21.712], [7.03, 6.441, 19.475], [4.166, 1.381, 18.008], [5.519, 1.412, 19.867], [5.403, 8.419, 21.99], [5.405, 1.417, 21.991], [7.246, 10.158, 15.629], [1.529, 8.416, 23.488], [9.212, 4.912, 23.529], [4.564, 5.085, 15.998], [10.659, 8.415, 22.013], [7.914, 4.584, 18.794], [2.88, 1.333, 19.563], [8.36, 9.872, 18.034], [1.529, 1.416, 23.488], [9.215, 1.411, 23.53], [2.742, 4.714, 19.123], [9.543, 6.664, 21.719], [3.972, 4.916, 23.526], [0.469, 8.407, 19.88], [10.56, 6.927, 15.588], [8.912, 3.182, 14.969], [9.486, 2.553, 11.236], [7.072, 1.909, 17.031], [9.522, 1.326, 18.434], [10.264, 1.667, 12.798], [3.261, 6.807, 17.904], [3.42, 5.902, 13.011], [4.803, 1.02, 15.884], [3.044, 8.63, 19.494], [6.438, 1.181, 11.74], [6.772, 6.874, 15.425], [4.415, 10.002, 13.382], [9.919, 8.425, 18.174], [4.369, 3.432, 14.259], [9.408, 8.566, 16.078]]}, "run_times": ["melt and quench of 2 cells with the learned potential PET-MAD, 64 runs (160 atoms): 2,010 to 4,848 s each on 4 vCPUs (AMD EPYC, Intel Xeon).", "r²SCAN relaxation, 128 runs (160 atoms): 110 to 1,041 s each on 16 vCPUs (AMD EPYC, Intel Xeon).", "HSE06 single point, 4 runs (160 atoms): 398 to 559 s each on 16 vCPUs (AMD EPYC)."]}